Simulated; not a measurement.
{"formula": "K3ErSi3O8(OH)2", "space_group": "Pnma", "property": "point defect", "of": {"defect": "interstitial O"}, "method": {"name": "r²SCAN supercell at one k-point, searched from several starting structures in PBEsol, corrected for its size, and set against HSE06's band edges", "program": "VASP 6.6.1, with our DFT code for the band edges and the permittivity, and pydefect 0.10.1 for the correction"}, "notes": ["Charges from +2 to −2 were calculated, in a supercell of 152 atoms whose images lie 11.7 Å apart. There, at one mean-value k-point, away from Γ, VASP relaxed 16 defect structures with PBEsol, and then, with r²SCAN, the best at each charge that the defect held. A relaxation stops, often at its first step in the second functional, once it is predicted to gain under 4 meV more in the first or 8 meV in the second, and that gain is counted. One that runs out of steps may have up to 50 meV left. The size correction (after Kumagai and Oba) uses a static permittivity of 6.5 to 12.2 by axis.", "Each charge's spin was chosen at a k-point that splits degenerate levels, and in PBEsol unless another came close there, so a higher one may be the true one. Only its likeliest places were calculated, so a lower one may have been missed. Only the nearest neighbours are listed, so longer bonds may be left out.", "The remaining notes are on the crystal's structure and ground state.", "Er is calculated as trivalent, with its 4f electrons held in the core, so their moment and levels are left out. Its PAW file is pslibrary's, regenerated with an added f projector that was set by agreement with VASP.", "The gap in r²SCAN is usually too narrow, but the 4f levels that are left out, above all Pr's and Tb's, can really lie inside a wide gap, and make the real one narrower still."], "caution": "Some of these results are doubtful; see the notes after them.", "values": {"stable_charges": null, "transition_levels": null, "formation_energy_with_fermi_level_at_valence_band_top_eV": null, "formation_energy_with_fermi_level_in_mid_gap_eV": null}, "structure": {"cell": {"a": 13.141, "b": 13.466, "c": 5.846}, "sites": [["K", "4c", 0.1273, 0.25, 0.0815], ["K", "8d", 0.1379, 0.0151, 0.4135], ["Er", "4c", 0.4596, 0.25, 0.9135], ["H", "8d", 0.0713, 0.0619, 0.8859], ["Si", "4c", 0.2474, 0.25, 0.5853], ["Si", "8d", 0.0986, 0.6035, 0.9126], ["O", "4c", 0.1261, 0.25, 0.5756], ["O", "4c", 0.2962, 0.25, 0.8351], ["O", "8d", 0.0313, 0.6307, 0.1354], ["O", "8d", 0.0429, 0.6305, 0.6765], ["O", "8d", 0.1305, 0.0166, 0.9133], ["O", "8d", 0.2128, 0.6532, 0.9336]], "relaxed_in": "r²SCAN", "starting_structure": "a calculated one from the Materials Project"}, "ground_state": {"method": "r²SCAN", "program": "our DFT code", "energy_above_hull_meV_per_atom": 0, "magnetic_order_without_4f_moments": "none"}, "notes_on_the_results": {"notes": ["The band edges are HSE06's, by our DFT code, 6.5 eV apart. Aligned by the mean electrostatic potential, HSE06's valence-band top lies 0.81 eV below r²SCAN's, and its conduction-band bottom 0.24 eV above r²SCAN's, whose gap is 5.49 eV with the supercell's settings. The 4f electrons of Er are held in the core, so any band edge, level or trapping that they would bring is left out. Unless it is said below, a deep level stays put while those edges move, so its depth changes by that edge's shift.", "The defect's levels aren't settled, since at a charge of +2 a run didn't finish or didn't settle.", "The study goes on without counting those runs of the defect, so none of the numbers below is settled. That leaves no calculated state at a charge of +2, though one there may be stable. It may lie far lower, so any formation energy below may be far too high, and any charge beyond those that were calculated is a guess. As the Fermi level rises through the gap, the defect's charge goes from +1 to 0, then −2. (+1/0) lies 1.47 eV above the valence-band top and 5.07 eV below the conduction-band bottom. (0/−2) lies 3.31 eV above the valence-band top and 3.23 eV below the conduction-band bottom. It takes more than one electron at once (negative U), and there the charge −1 lies 0.37 eV higher.", "At a charge of −2, it has 2 Si at 1.77 Å and 1 Er at 2.28 Å. At a charge of 0, it has 1 O at 1.49 Å. At a charge of +1, with one unpaired electron and 91% of the atoms' spin on two O, it has 1 O at 1.35 Å, and one H atom has moved 0.7 Å away from it.", "Formation energy, not settled: 2.50 eV with the Fermi level in mid-gap (1.04 eV at the valence-band top and −3.95 eV at the conduction-band bottom), under the conditions of growth that favour the defect most, with a chemical potential, counted from the element at 0 K, of −1.10 eV for O, in equilibrium with O₂ gas at 1000 K and 1 bar. Under the conditions that favour it least, it costs 1.17 eV more. Where the energy is below zero, the defect would form until it had moved the Fermi level.", "At a charge of −1 the defect can capture an electron from the conduction-band bottom, which frees 3.59 eV. Its luminescence isn't settled, since its levels aren't, so these numbers are only for information. The atoms then move, by 4.8 amu^½ Å in mass-weighted distance, and give 1.66 eV to phonons, so the emission peaks at 1.93 eV. Of that relaxation, 0.42 eV is the correction for the cell's size, mostly for the ions' polarisation beyond it. The motion and its forces are only those within the cell. By the forces that set off that motion, the phonons' mean energy is 80 meV, and so the Huang–Rhys factor is 21. That makes the band 0.86 eV wide at half its height in the cold, and 0.90 eV at 300 K. The two states' parabolas cross 0.56 eV up, which is the classical barrier to capture without light. Any error in HSE06's gap passes into these energies. This capture is at the level (−1/−2), 2.94 eV above the valence-band top and 3.59 eV below the conduction-band bottom. That isn't among the levels above, since the state at a charge of −1 misses being stable by 0.37 eV where it comes nearest. In that state, with one unpaired electron and 48% of the atoms' spin on one O, it has 2 Si at 1.83 Å and 1 K at 2.64 Å."], "on_the_method": {"known_error": "This sort of defect wasn't checked systematically, but donors' levels deeper than 0.1 eV were 0.4 eV from measured ones on average, and anion vacancies' 0.6 eV; formation energies were 0.5 eV off for Schottky and Frenkel pairs, nearly all in halides, and a like calculation of neutral oxygen vacancies was 0.8 eV off."}}, "run_times": {"this_property": ["Our DFT code, r²SCAN single point (76 atoms, 8 k-points): 34 s on 4 vCPUs (AMD EPYC).", "Our DFT code, HSE06 single point (76 atoms, 6 k-points): 3.7 min on 32 vCPUs (AMD EPYC).", "Our DFT code, r²SCAN single point with band energies (76 atoms, 45 k-points, bands at 4 k-points): 25 s on 16 vCPUs (AMD EPYC).", "Our DFT code, r²SCAN DFPT Γ-point phonons, permittivity and Born charges with their ground state (76 atoms, 8 k-points): 67 min on 16 vCPUs (AMD EPYC).", "pydefect, finite-size charge corrections, 16 runs: 2 to 4 s each on 4 vCPUs, summing to 47 s.", "Its runs, timed or not, include those on the perfect crystal, and any on an element, but not those behind its hull of competing phases."]}}